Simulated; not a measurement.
{"formula": "K3Ag2MgF9", "space_group": "P4/mmm", "property": "orbital make-up of the electronic states", "method": {"name": "r²SCAN, with Löwdin's projections of the states", "program": "our DFT code", "known_error": "In our tests on 61 crystals, our DFT code and VASP agreed within 0.05 eV on a centre and 1 point on a share nine times in ten, but another choice of orbitals often changes a share by 10 to 60% of itself, and typically moves a centre by 0.1 eV, or by 0.3 for an early metal's d and 0.7 for a metal's p."}, "notes": ["Our DFT code projects the states on free atoms' orbitals, made orthogonal by Löwdin's method, and our own script averages over energy, so counts and shares are approximate.", "A shell's centre is the mean energy of the middle 80% of its filled states, over all its element's atoms, and its marks are the means around their 10% and 90% points. Its count includes its share of the bonds, so a formally empty shell has one too.", "What a shell has below the lowest energy that is counted, as in the 2s bands of N, O and F, is left out, so its count can be short.", "Energies are from the Fermi level, and states are counted down to −12 eV, or −17 for K 3p. A shell may have gaps between its marks, so its centre is a mean and needn't be a level. Weight in a distant band can pull a mark far out, and the centre too.", "Densities of states are of both spins, and are converged to about 5%, except beside narrow peaks and in dips. Those at the Fermi level are averaged over about 0.1 eV, so beside a steep edge they take in its tail.", "The empty d shell of K isn't projected on, though those of Ca, Sr and Ba are. So the other atoms' figures take in part of that weight, and can read up to about a fifth higher than they would beside one of those three.", "The rest of the states lies in shells that aren't named, such as most elements' outer s, or in no orbital, as between the atoms. Most metals' empty p shells aren't projected on, so their neighbours' counts and shares take in part of that weight."], "caution": "The crystal's structure or ground state is in some doubt; see the notes after the results.", "values": {"filled_shells": {"K 3p": {"electrons_per_atom": 6.0, "centre_eV": -12.23, "lower_mark_eV": -12.5, "upper_mark_eV": -12.1}, "Ag 4d": {"electrons_per_atom": 9.3, "centre_eV": -2.95, "lower_mark_eV": -5.7, "upper_mark_eV": -1.1}, "F 2p": {"electrons_per_atom": 5.7, "centre_eV": -3.78, "lower_mark_eV": -5.6, "upper_mark_eV": -2.2}}, "states_at_the_fermi_level_per_eV_per_atom": 0.21, "mean_states_per_eV_per_atom_in_ranges_from_the_fermi_level": {"−1.5 to 0 eV": 0.19, "−0.3 to 0 eV": 0.21, "0 to 0.3 eV": 0.18, "0 to 1.5 eV": 0.089}, "shares_at_the_fermi_level_percent": {"Ag 4d": 57, "F 2p": 40, "the rest": 3}, "states_at_the_fermi_level_per_eV_per_atom_of_its_element": {"Ag 4d": 0.9, "F 2p": 0.14}}, "structure": {"cell": {"a": 4.194, "c": 12.849}, "sites": [["K", "1a", 0, 0, 0], ["K", "2g", 0, 0, 0.3458], ["Ag", "2h", 0.5, 0.5, 0.1729], ["Mg", "1d", 0.5, 0.5, 0.5], ["F", "1c", 0.5, 0.5, 0], ["F", "2e", 0, 0.5, 0.5], ["F", "2h", 0.5, 0.5, 0.35], ["F", "4i", 0, 0.5, 0.1704]], "relaxed_in": "r²SCAN", "starting_structure": "a calculated one, made by putting other elements into a structure from the Materials Project or the Crystallography Open Database and relaxing it with the learned potential PET-OMat"}, "ground_state": {"method": "r²SCAN", "program": "our DFT code", "energy_above_hull_meV_per_atom": 29, "magnetic_order": "none"}, "notes_on_the_results": {"notes": ["Within 1.5 eV of the Fermi level the density of states, per eV and atom and averaged over about 0.1 eV, is highest (0.23) at −1.05 eV. Within 1.5 eV of the Fermi level it is lowest (0.000) at the upper end of that range.", "The remaining notes are on the crystal's structure and ground state.", "The ground state's Fermi level lies about 1.1 eV below a gap of about 2.8 eV, with 2 holes between them for every 15 atoms.", "By the formula's charges, there are holes on its Ag or its anions, which r²SCAN may spread too far. So the real crystal may have moments or a gap, as most other salts with such holes do in our calculations."]}, "run_times": {"this_property": ["Our DFT code, r²SCAN single point with density of states (15 atoms, 243 k-points, 1,280-point k-mesh for the density of states): 15 s on 16 vCPUs (AMD EPYC)."]}}